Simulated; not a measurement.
{"material": "Au₉In₄ with Zn on 4 of 36 Au sites", "family": "alloyed compounds of solder joints and wire bonds", "design": {"compound": "Au9In4", "pad_additive": "Zn", "pad_percent": 10, "solder_additive": "none", "solder_percent": 20}, "formula": "Au8ZnIn4", "started_from": "a measured structure of the plain compound (Journal of the Less Common Metals, 1975; Crystallography Open Database 1510591)", "space_group_of_that_start": "P-43m", "method": "r²SCAN, at 0 K, with the cell and atoms relaxed and without spin–orbit coupling", "check_against_measurements": {"summary": "For plain compounds the change of volume passed its check against diffraction, where differences between two missed by 1.6 percentage points (root mean square, 106 crystals), or 2.1 for those of Fe and Co (19). So did an additive's effect on it in alloys without Fe or Co, missing by 0.8 in 10 series. The heat was compared with calorimetry on 52 crystals, and on 11 additions, whose effects it missed by 3.7 kJ for each mole of atoms, against a bar of 2.5, and the energy above rivals is unchecked.", "properties": {"change of volume": {"bar": "missed, with an error in an additive's effect of 1.01 percentage points in alloys with Fe or Co, the only ones that missed, against a bar of 1 and 1.7 for predicting no change", "least_change_taken_as_resolved": "2.2 percentage points"}, "heat of reaction": {"bar": "missed, with an error in a change of 11 kJ for each mole of atoms, against a bar of 8 and 27 for predicting no change", "least_change_taken_as_resolved": "11.1 kJ/mol of atoms"}}}, "warnings": "The compound is in the lowest of the ordered structures that were tried, which isn't always the one that is known, and it may form only when hot or under pressure. Most measured compounds of Cu, Ni, Fe and Co give out more heat than is calculated, so a positive heat needn't mean that one doesn't form. The rivals are the elements and a list of binary compounds, calculated in the same way, with no solid solutions or ternary compounds. Phonons aren't tested.", "volume_change_on_forming_from_the_solid_elements_percent": -2.38, "heat_of_formation_kJ_per_mole_of_atoms": -16.81, "energy_above_its_rivals_kJ_per_mole_of_atoms": 3.15, "rivals_lowest_mixture_by_shares_of_the_atoms": {"Au3In2": 0.577, "Au3Zn": 0.308, "AuIn2": 0.115}, "largest_move_of_an_atom_on_relaxing_angstrom": 1.0, "largest_strain_of_the_cells_shape_percent": 6.2, "passes_the_test_of_stability": false, "test_of_stability": "On relaxing, no atom moves by over 0.6 Å and the cell's shape strains by at most 12%. The crystal also lies at most 5 kJ for each mole of atoms above its rivals, or, if the compound without additives already lies above its own rivals, at most 5 kJ more than that.", "volume_cubic_angstrom_per_atom": 19.51, "density_g_per_cm3": 13.752, "structure_before_relaxing": {"cell_angstrom": [[10.0873, 0.0, 0.0], [0.0, 10.0873, 0.0], [0.0, 0.0, 10.0873]], "symbols": ["Au", "Au", "Au", "Zn", "Au", "Au", "Au", "Au", "Au", "Au", "Au", "Au", "Au", "Au", "Au", "Zn", "Au", "Zn", "Au", "Au", "Au", "Au", "Au", "Au", "Au", "Au", "Au", "Au", "Au", "Au", "Zn", "Au", "Au", "Au", "Au", "Au", "In", "In", "In", "In", "In", "In", "In", "In", "In", "In", "In", "In", "In", "In", "In", "In"], "fractional_positions": [[0.101, 0.101, 0.101], [0.101, 0.899, 0.899], [0.899, 0.899, 0.101], [0.899, 0.101, 0.899], [0.335, 0.335, 0.335], [0.335, 0.665, 0.665], [0.665, 0.665, 0.335], [0.665, 0.335, 0.665], [0.824, 0.824, 0.824], [0.824, 0.176, 0.176], [0.176, 0.176, 0.824], [0.176, 0.824, 0.176], [0.361, 0.0, 0.0], [-0.0, 0.639, 0.0], [0.639, 0.0, 0.0], [0.0, 0.361, 0.0], [0.0, 0.0, 0.639], [0.0, 0.0, 0.361], [0.134, 0.5, 0.5], [0.5, 0.866, 0.5], [0.866, 0.5, 0.5], [0.5, 0.134, 0.5], [0.5, 0.5, 0.866], [0.5, 0.5, 0.134], [0.186, 0.186, 0.538], [0.186, 0.814, 0.462], [0.814, 0.814, 0.538], [0.814, 0.186, 0.462], [0.538, 0.186, 0.186], [0.462, 0.186, 0.814], [0.538, 0.814, 0.814], [0.462, 0.814, 0.186], [0.186, 0.538, 0.186], [0.814, 0.462, 0.186], [0.814, 0.538, 0.814], [0.186, 0.462, 0.814], [0.613, 0.613, 0.613], [0.613, 0.387, 0.387], [0.387, 0.387, 0.613], [0.387, 0.613, 0.387], [0.307, 0.307, 0.046], [0.307, 0.693, 0.954], [0.693, 0.693, 0.046], [0.693, 0.307, 0.954], [0.046, 0.307, 0.307], [0.954, 0.307, 0.693], [0.046, 0.693, 0.693], [0.954, 0.693, 0.307], [0.307, 0.046, 0.307], [0.693, 0.954, 0.307], [0.693, 0.046, 0.693], [0.307, 0.954, 0.693]]}, "structure_after_relaxing": {"cell_angstrom": [[10.2064, 0.1854, -0.4166], [0.1761, 9.8035, -0.1382], [-0.4271, -0.147, 10.1619]], "symbols": ["Au", "Au", "Au", "Zn", "Au", "Au", "Au", "Au", "Au", "Au", "Au", "Au", "Au", "Au", "Au", "Zn", "Au", "Zn", "Au", "Au", "Au", "Au", "Au", "Au", "Au", "Au", "Au", "Au", "Au", "Au", "Zn", "Au", "Au", "Au", "Au", "Au", "In", "In", "In", "In", "In", "In", "In", "In", "In", "In", "In", "In", "In", "In", "In", "In"], "fractional_positions": [[0.10691, 0.12575, 0.14128], [0.13019, 0.89071, 0.94917], [0.9111, 0.89543, 0.12627], [0.90856, 0.0235, 0.88571], [0.32576, 0.38913, 0.41415], [0.36869, 0.68619, 0.63314], [0.63822, 0.63168, 0.33599], [0.69206, 0.32685, 0.62355], [0.78407, 0.77871, 0.81647], [0.82174, 0.17137, 0.11118], [0.10986, 0.17304, 0.86371], [0.19286, 0.84332, 0.2258], [0.40531, -0.06782, -0.04282], [-0.03364, 0.6301, 0.01888], [0.66062, 0.02068, -0.08516], [-0.02705, 0.35021, 0.01599], [-0.01787, 0.04363, 0.61949], [0.03033, 0.01295, 0.35996], [0.13303, 0.51771, 0.57334], [0.53605, 0.87913, 0.49012], [0.86865, 0.49731, 0.45461], [0.47512, 0.16951, 0.54513], [0.53584, 0.59171, 0.8532], [0.50356, 0.47936, 0.11085], [0.19713, 0.16565, 0.52051], [0.13453, 0.80151, 0.49996], [0.85031, 0.79646, 0.52599], [0.83713, 0.19911, 0.40215], [0.54581, 0.13225, 0.15092], [0.41188, 0.16894, 0.81622], [0.53037, 0.85438, 0.75213], [0.48169, 0.83961, 0.20372], [0.19761, 0.51572, 0.17038], [0.79107, 0.45296, 0.1697], [0.81019, 0.48081, 0.83223], [0.14717, 0.46333, 0.87014], [0.65631, 0.61584, 0.60904], [0.58887, 0.33838, 0.34812], [0.36414, 0.40937, 0.70285], [0.3598, 0.65764, 0.36282], [0.31366, 0.27767, 0.05101], [0.3131, 0.66959, 0.98449], [0.69022, 0.71756, 0.0648], [0.63479, 0.30946, 0.92622], [0.05777, 0.33746, 0.32092], [0.97245, 0.32586, 0.66741], [0.03506, 0.71185, 0.74688], [0.98072, 0.67439, 0.29396], [0.34468, 0.07105, 0.30835], [0.72432, 0.95618, 0.30782], [0.7156, 0.03998, 0.64295], [0.25363, 0.95671, 0.70818]]}, "additives_sites": "One ordered arrangement, the lowest that the learned potential PET-MAD found on relaxing candidates. It also gave the starting volume.", "unused_percentage": "Where the design's additive is \"none\", nothing is added, and the percentage beside it has no effect.", "run_times": ["search of arrangements with the learned potential PET-MAD (52 atoms): 492 s on 16 vCPUs (AMD EPYC).", "r²SCAN relaxation of the cell (52 atoms): 4,817 s on 16 vCPUs (AMD EPYC).", "r²SCAN relaxation of the cell, 3 runs (52 atoms): 4,878 to 5,130 s each on 60 vCPUs (AMD EPYC, Intel Xeon).", "r²SCAN bands in the DFT code (52 atoms): 691 s on 60 vCPUs (Intel Xeon)."]}